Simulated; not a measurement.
{"formula": "K2ZnGeO4", "space_group": "Pca2_1", "property": "orbital make-up of the electronic states", "method": {"name": "r²SCAN, with Löwdin's projections of the states", "program": "our DFT code", "known_error": "In our tests on 61 crystals, our DFT code and VASP agreed within 0.05 eV on a centre and 1 point on a share nine times in ten, but another choice of orbitals often changes a share by 10 to 60% of itself, and typically moves a centre by 0.1 eV, or by 0.3 for an early metal's d and 0.7 for a metal's p."}, "notes": ["Our DFT code projects the states on free atoms' orbitals, made orthogonal by Löwdin's method, and our own script averages over energy, so counts and shares are approximate.", "A shell's centre is the mean energy of the middle 80% of its filled states, over all its element's atoms, and its marks are the means around their 10% and 90% points. Its count includes its share of the bonds, so a formally empty shell has one too.", "What a shell has below the lowest energy that is counted, as in the 2s bands of N, O and F, is left out, so its count can be short.", "In our tests against measurement (in arXiv:1505.05245 and arXiv:2007.11150), r²SCAN put the d states of Zn and Cd 1.6 to 3.2 eV too high.", "Energies are from the valence-band top, and states are counted down to −12 eV, or −17 for K 3p, Zn 3d and Ge 4s. A shell may have gaps between its marks, so its centre is a mean and needn't be a level. Weight in a distant band can pull a mark far out, and the centre too.", "The shares of the highest filled and the lowest empty state are means over any states that are degenerate with them. Those within 0.3 eV can differ, since a flatter band nearby can outweigh that state.", "The remaining notes are on the crystal's structure and ground state.", "The gap in r²SCAN is typically 20 to 30% too narrow, by our tests."], "caution": "Some of these results are doubtful; see the notes after them.", "values": {"filled_shells": {"K 3p": {"electrons_per_atom": 6.0, "centre_eV": -11.87, "lower_mark_eV": -12.2, "upper_mark_eV": -11.6}, "Zn 3d": {"electrons_per_atom": 9.9, "centre_eV": -3.87, "lower_mark_eV": -4.7, "upper_mark_eV": -1.4}, "Ge 4s": {"electrons_per_atom": 0.5, "centre_eV": -6.57, "lower_mark_eV": -6.8, "upper_mark_eV": -4.0}, "Ge 4p": {"electrons_per_atom": 1.0, "centre_eV": -3.36, "lower_mark_eV": -4.8, "upper_mark_eV": -1.5}, "O 2p": {"electrons_per_atom": 5.2, "centre_eV": -1.75, "lower_mark_eV": -5.0, "upper_mark_eV": -0.2}}, "shares_within_0.3_eV_of_the_valence_band_top_percent": {"O 2p": 86, "Zn 3d": 11, "the rest": 3}, "shares_within_0.3_eV_of_the_conduction_band_bottom_percent": {"O 2p": 10, "Ge 4s": 7, "the rest": 83}, "shares_of_the_highest_filled_state_percent": {"O 2p": 87, "Zn 3d": 11, "the rest": 2}, "shares_of_the_lowest_empty_state_percent": {"O 2p": 7, "Ge 4s": 6, "the rest": 86}}, "structure": {"cell": {"a": 11.063, "b": 5.513, "c": 15.9}, "sites": [["K", "4a", 0.0171, 0.0078, 0], ["K", "4a", 0.0191, 0.5052, 0.3776], ["K", "4a", 0.2321, 0.0542, 0.6238], ["K", "4a", 0.2356, 0.5541, 0.7573], ["Zn", "4a", 0.0092, 0.0111, 0.2504], ["Zn", "4a", 0.2391, 0.5379, 0.5038], ["Ge", "4a", 0.009, 0.5132, 0.1283], ["Ge", "4a", 0.235, 0.0351, 0.8741], ["O", "4a", 0.0151, 0.7972, 0.6482], ["O", "4a", 0.0272, 0.3253, 0.7207], ["O", "4a", 0.084, 0.4025, 0.5431], ["O", "4a", 0.0988, 0.8957, 0.8424], ["O", "4a", 0.1604, 0.584, 0.1028], ["O", "4a", 0.1751, 0.0842, 0.2846], ["O", "4a", 0.195, 0.8434, 0.448], ["O", "4a", 0.1965, 0.3152, 0.92]], "relaxed_in": "r²SCAN", "starting_structure": "a calculated one from the Materials Project"}, "ground_state": {"method": "r²SCAN", "program": "our DFT code", "energy_above_hull_meV_per_atom": 0, "magnetic_order": "none"}, "notes_on_the_results": {"notes": ["The highest energy at which K 3p holds most of the states is −11.56 eV, and the next band begins 4.60 eV above that.", "The rest of the states lies in shells that aren't named, such as most elements' outer s, or in no orbital, as between the atoms. At the conduction-band bottom it is so large that the named shells are a poor description. Most metals' empty p shells aren't projected on, so their neighbours' counts and shares take in part of that weight."]}, "run_times": {"this_property": ["Our DFT code, r²SCAN single point with density of states (64 atoms, 45 k-points, 200-point k-mesh for the density of states): 17 min on 16 vCPUs (Intel Xeon)."]}}